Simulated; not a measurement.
{"property": "core-level binding energies and their shifts (XPS)", "surface": "Si(100)-(2×1), with one H on each dimer atom", "species": "RuO4 (ruthenium tetroxide), after a reaction on the surface. It is split into O2Ru (bonded to the surface's Si) and 2 × O (bonded to the surface's Si). Within the adsorbate 2 Ru–O bonds opened. Within the slab 4 Si–Si bonds opened.", "structure_from": "r²SCAN+rVV10 in our DFT code relaxed it, after a search with a learned potential. That search was for the whole adsorbate and met this product on the way, so other products may lie lower, and the barrier to it wasn't calculated. In that functional it lies at -7.09 eV from the clean slab and the free adsorbate.", "series": ["Core levels of the products of the adsorption of compounds of Ru on Si(100)-(2×1), with one H on each dimer atom, changing the ligands", "Core levels of the products of the adsorption of RuO4 on H-ended (100) faces, changing the semiconductor", "Core levels of the products of the adsorption of RuO4 on H-ended Si, changing the face", "Core levels of the products of the adsorption of RuO4 on the metals, nitrides and oxides that meet in selective deposition, changing the surface", "Core levels of the products of the adsorption of RuO4 on Si(100), changing how the surface is ended"], "slab": "The slab was cut from the bulk crystal, with 7 atomic layers and an H-capped back. The lowest 2 layers and their H are held. Here its cell has 56 Si, 24 H, Ru and 4 O in all, on 1.18 nm², which makes 0.85 of the added species per nm². This is the flat monohydride, whereas a wafer that was last cleaned in HF is rougher and richer in H.", "definition": "A binding energy is the energy that takes one electron out of that atom's core shell, with the other electrons relaxed and the nuclei held, as in the main line of an X-ray photoelectron spectrum (XPS). It counts from the clean face's vacuum level, with the substrate's own lines held where they are on the clean face, as spectra are aligned in practice. A measured spectrum counts from the sample's Fermi level, and so lies several eV lower, so it's the distances between the lines here, the substrate's included, that compare with one. A shift is this line less the other, so that a positive one is a higher binding energy. Its initial-state part is the change in the depth of the shell's Kohn–Sham level without a hole, and its final-state part is the rest, which is negative where the hole is better screened. Satellites, multiplets and vibrations are left out.", "method": "Plane-wave PAW DFT in VASP 6.6.1, in r²SCAN, HSE06 and PBEsol, all on that one structure, with a cutoff of 450 eV, real-space projectors, Gaussian smearing of 0.05 eV, a shifted 2×2 mesh, and the Coulomb kernel cut off across the vacuum. The PAW files are Si_GW, H, Ru and O. Each energy is the difference of two self-consistent total energies, with and without the hole (ΔSCF). The hole is spherical and has no spin, and the rest of the core is frozen. The runs have no spin. The electron leaves the slab. Our own classical correction turns the thin slab, with a hole in every cell, into a thick solid with one hole. It treats the hole as a charge in a layered dielectric (after Komsa and Pasquarello, Phys. Rev. Lett. 110, 095505, 2013), whose permittivity is the slab's own answer to a field in r²SCAN. With a hole the bands' fillings are held, with few or no empty bands, so VASP's warnings of too few bands and of their order are expected. The energy is minimised until a step gains under 3 meV, or for at most 16 steps (twice, if those still gain over 30), in PBEsol from the ground state's orbitals, and then in each other functional from the last one's. That aims at the state which grows out of the ground state, though where the hole pulls an empty level down, electrons can drift into it. HSE06 took one point of that mesh, plus r²SCAN's change from there to the whole mesh. Charges are Bader's, from critic2, and count the hole's own. They're only a rough guide to a shift, since a hole makes its atom's basin swell, and the border between two atoms of one element moves easily. So a species' gain of Bader electrons overstates what the hole draws from the slab, most of all where its atom is bonded to the surface. A bond here is a distance within about 0.4 Å of the sum of two covalent radii.", "scale": "The calculation gives only differences, so each functional is made to match one measured line of each element, which no shift depends on: Ru 3d5/2 at 280 eV from the Fermi level in ruthenium (as given by the X-Ray Data Booklet), with HSE06 made to match r²SCAN on RuCp2 gas instead; O 1s at 539.9 eV in H2O gas (as given by Ozaki et al., 2016); Si 2p3/2 at 107.1 eV in SiH4 gas (our estimate from the 107.3 eV that Ozaki et al., 2016 give for Si 2p, which we take for the doublet's centre). ", "known_errors": "Our lab check was on bare and ended faces of Si, Ge, diamond and SiC, small organic molecules on Si and Ge, and bare III–V faces. r²SCAN missed 31 measured shifts between two lines of one element in one sample by 0.12 eV on average, or 25% of their mean size (HSE06 by 0.12 eV and PBEsol by 0.14 eV), and by 0.6 at most, and had the right sign in 24 of the 25 of 0.2 eV or more. It missed 6 distances between lines of unlike elements by 0.17 eV on average, or 0.06% (HSE06 by 0.16 eV and PBEsol by 0.24 eV), and by 0.3 at most. In a change of those from one species or surface to another it missed by 0.23 eV, or 25% of the changes' mean size. That met our own marks. It had no case like this one, with such a species on this sort of substrate, so these values' errors may be larger. A transition metal's own line in a compound is less sure: r²SCAN missed 6 measured shifts of Ti, Cr, Fe and Co between gases by 0.45 eV on average, or 18% (HSE06 by 0.30 eV). The scale of Ru is set in a metallic crystal, and carries over to other materials less well. On such scales r²SCAN's binding energies of gases were off from measurements by -0.1 to +0.1 eV for Sn, -1.2 to -0.3 eV for Ti, -1.1 to -0.3 eV for Cr, +0.3 to +0.4 eV for Fe and +0.2 to +0.9 eV for Co (at most 0.3%), and no other element was tested. A distance between such a line and another element's has that error too, and shifts between like compounds should be surer. On the molecules by which we chose the PAW files, r²SCAN's shifts differed on average from those of all-electron PySCF, whose whole core relaxes, by 0.34 eV for Ru (5%; 3 molecules; 0.07 eV in the final-state part alone), 0.03 eV for O (2%; 8 molecules; 0.05 eV in the final-state part alone) and 0.18 eV for Si (7%; 6 molecules; 0.11 eV in the final-state part alone). In tests on a few insulators and semiconductors, a line moved by 0.03 eV on average and 0.16 at most with the holes twice as far apart, at the same coverage (21 holes, in PBEsol); by 0.03 eV on average and 0.10 at most with a thicker slab (9 holes, in PBEsol); by 0.01 eV on average and 0.08 at most with a finer k-mesh (15 holes, in PBEsol); by 0.03 eV on average and 0.13 at most with a cutoff of 600 eV and exact projectors (9 holes, in r²SCAN). No shift of a surface species from a free molecule was checked against measurements, and such a one also has the error of the face's vacuum level. The lines are for this coverage, and include the field of the species in the other cells. In three PBEsol tests outside metals, a quarter of the coverage moved a line by 0.14 to 0.37 eV, or 14 to 27% of the species' change to the vacuum level. A line also depends on its structure: bonds 0.02 Å shorter moved one molecule's Hf 4f by 0.22 eV.", "not_calculated": "The lines of 1 further sort of atom in or beside the species.", "substrate": {"about": "Its own lines are of a hole on one atom near the clean slab's middle, which is only 4 Å under its outermost atoms, moved by their initial-state shifts to the mean of that element's atoms there.", "binding_energy_eV": {"Si 2p3/2": {"r²SCAN": 103.85, "HSE06": 103.91, "PBEsol": 103.99}}, "standard_deviation_of_those_atoms'_levels_in_r²SCAN_eV": {"Si": 0.17}, "electronic_permittivity_in_the_slab's_middle_in_r²SCAN": 11.7, "change_of_the_vacuum_level_from_the_clean_face's_in_r²SCAN_eV": 0.19}, "lines": [{"line": "Ru 3d5/2", "atom": "Ru1", "which_is": "Ru in O3Ru, bonded to 3 O, and to 2 Si of the surface", "atoms_like_it_with_itself": 1, "bond_lengths_ang": {"O": [2.06, 2.08, 2.32], "surface Si": [2.3, 2.45]}, "height_over_the_clean_face's_outermost_heavy_atom_ang": -0.4, "doubt": "Its energy was slow to settle, probably as electrons drifted into a level that the hole pulls down. So every functional's value may include some or all of that transfer, and a measured line may be split, or lie higher. ", "binding_energy_eV": {"r²SCAN": 284.45, "HSE06": 284.4, "PBEsol": 284.24}, "shifts": [{"from": "free RuO4's Ru bonded to 4 O", "eV": {"r²SCAN": -11.2, "HSE06": -11.82, "PBEsol": -10.6}, "initial-state_part_in_r²SCAN_eV": -7.88, "final-state_part_in_r²SCAN_eV": -3.32}], "in_r²SCAN": {"bader_charge_without_and_with_the_hole_e": [0.17, 0.11], "species'_gain_of_bader_electrons_with_the_hole": 0.85, "correction_for_the_hole's_images_already_included_eV": 2.26}}, {"line": "O 1s", "atom": "O2", "which_is": "O in O3Ru, bonded to Ru, and to 2 Si of the surface", "atoms_like_it_with_itself": 2, "bond_lengths_ang": {"Ru": [2.32], "surface Si": [1.69, 1.72]}, "height_over_the_clean_face's_outermost_heavy_atom_ang": -1.2, "binding_energy_eV": {"r²SCAN": 536.28, "HSE06": 536.19, "PBEsol": 536.33}, "shifts": [{"from": "free RuO4's O bonded to Ru", "eV": {"r²SCAN": -3.04, "HSE06": -3.19, "PBEsol": -3.09}, "initial-state_part_in_r²SCAN_eV": -1.48, "final-state_part_in_r²SCAN_eV": -1.56}], "in_r²SCAN": {"bader_charge_without_and_with_the_hole_e": [-1.6, -0.99], "species'_gain_of_bader_electrons_with_the_hole": 0.39, "correction_for_the_hole's_images_already_included_eV": 2.26}}, {"line": "O 1s", "atom": "O3", "which_is": "O, bonded to 2 Si of the surface", "atoms_like_it_with_itself": 1, "bond_lengths_ang": {"surface Si": [1.66, 1.66]}, "height_over_the_clean_face's_outermost_heavy_atom_ang": 0.1, "binding_energy_eV": {"r²SCAN": 535.85, "HSE06": 535.74, "PBEsol": 535.86}, "shifts": [{"from": "free RuO4's O bonded to Ru", "eV": {"r²SCAN": -3.47, "HSE06": -3.64, "PBEsol": -3.56}, "initial-state_part_in_r²SCAN_eV": -2.22, "final-state_part_in_r²SCAN_eV": -1.25}], "in_r²SCAN": {"bader_charge_without_and_with_the_hole_e": [-1.64, -0.98], "species'_gain_of_bader_electrons_with_the_hole": 0.36, "correction_for_the_hole's_images_already_included_eV": 2.34}}, {"line": "O 1s", "atom": "O4", "which_is": "O in O3Ru, bonded to Ru, and to Si of the surface", "atoms_like_it_with_itself": 1, "bond_lengths_ang": {"Ru": [2.06], "surface Si": [1.63]}, "height_over_the_clean_face's_outermost_heavy_atom_ang": 1.2, "binding_energy_eV": {"r²SCAN": 534.48, "HSE06": 534.31, "PBEsol": 534.69}, "shifts": [{"from": "free RuO4's O bonded to Ru", "eV": {"r²SCAN": -4.84, "HSE06": -5.07, "PBEsol": -4.73}, "initial-state_part_in_r²SCAN_eV": -2.97, "final-state_part_in_r²SCAN_eV": -1.87}], "in_r²SCAN": {"bader_charge_without_and_with_the_hole_e": [-1.31, -0.83], "species'_gain_of_bader_electrons_with_the_hole": 0.55, "correction_for_the_hole's_images_already_included_eV": 2.43}}, {"line": "Si 2p3/2", "atom": "Si5", "which_is": "surface Si bonded to 3 Si, and to O and Ru of the species", "atoms_like_it_with_itself": 1, "bond_lengths_ang": {"Si": [2.34, 2.36, 2.43], "species O": [1.73], "species Ru": [2.45]}, "height_over_the_clean_face's_outermost_heavy_atom_ang": -1.2, "binding_energy_eV": {"r²SCAN": 104.8, "HSE06": 104.91, "PBEsol": 104.84}, "shifts": [{"from": "the substrate's own line", "eV": {"r²SCAN": 0.95, "HSE06": 1.0, "PBEsol": 0.85}, "initial-state_part_in_r²SCAN_eV": 0.73, "final-state_part_in_r²SCAN_eV": 0.22}], "in_r²SCAN": {"bader_charge_without_and_with_the_hole_e": [0.84, -0.34], "correction_for_the_hole's_images_already_included_eV": 2.27}}, {"line": "Si 2p3/2", "atom": "Si6", "which_is": "surface Si bonded to H and Si, and to 2 O of the species", "atoms_like_it_with_itself": 1, "bond_lengths_ang": {"H": [1.49], "Si": [2.42], "species O": [1.63, 1.69]}, "height_over_the_clean_face's_outermost_heavy_atom_ang": 1.2, "binding_energy_eV": {"r²SCAN": 105.66, "HSE06": 105.63, "PBEsol": 105.61}, "shifts": [{"from": "the substrate's own line", "eV": {"r²SCAN": 1.81, "HSE06": 1.71, "PBEsol": 1.62}, "initial-state_part_in_r²SCAN_eV": 0.78, "final-state_part_in_r²SCAN_eV": 1.03}], "in_r²SCAN": {"bader_charge_without_and_with_the_hole_e": [2.25, 1.71], "correction_for_the_hole's_images_already_included_eV": 2.48}}, {"line": "Si 2p3/2", "atom": "Si7", "which_is": "surface Si bonded to 3 Si, and to O of the species", "atoms_like_it_with_itself": 3, "bond_lengths_ang": {"Si": [2.28, 2.34, 2.35], "species O": [1.72]}, "height_over_the_clean_face's_outermost_heavy_atom_ang": -2.6, "binding_energy_eV": {"r²SCAN": 104.56, "HSE06": 104.62, "PBEsol": 104.62}, "shifts": [{"from": "the substrate's own line", "eV": {"r²SCAN": 0.71, "HSE06": 0.71, "PBEsol": 0.63}, "initial-state_part_in_r²SCAN_eV": 0.48, "final-state_part_in_r²SCAN_eV": 0.23}], "in_r²SCAN": {"bader_charge_without_and_with_the_hole_e": [0.68, -0.45], "range_of_the_like_atoms'_initial-state_shifts_from_this_one_eV": [-0.05, 0.01], "correction_for_the_hole's_images_already_included_eV": 2.22}}, {"line": "Si 2p3/2", "atom": "Si8", "which_is": "surface Si bonded to 3 Si, and to Ru of the species", "atoms_like_it_with_itself": 1, "bond_lengths_ang": {"Si": [2.28, 2.28, 2.37], "species Ru": [2.3]}, "height_over_the_clean_face's_outermost_heavy_atom_ang": -1.4, "binding_energy_eV": {"r²SCAN": 103.4, "HSE06": 103.43, "PBEsol": 103.61}, "shifts": [{"from": "the substrate's own line", "eV": {"r²SCAN": -0.45, "HSE06": -0.48, "PBEsol": -0.38}, "initial-state_part_in_r²SCAN_eV": -0.51, "final-state_part_in_r²SCAN_eV": 0.06}], "in_r²SCAN": {"bader_charge_without_and_with_the_hole_e": [0.41, -1.14], "correction_for_the_hole's_images_already_included_eV": 2.26}}], "agreement_of_the_functionals": {"shifts_whose_sign_they_agree_on": 8, "shifts_whose_sign_they_disagree_on": 0, "their_mean_span": "0.30 eV, or 9% of the shifts' mean size"}, "clean_face's_top_atoms'_binding_energies_in_r²SCAN_eV": ["Si bonded to H and 3 Si, 0.0 Å deep: 104.12", "Si bonded to 4 Si, 1.2 Å deep: 103.87"], "structure": {"about": "In Å, with z along the outward normal. The atoms with lines are numbered, and the rest of the species and the slab's nearest atoms follow.", "cell_ang": [[10.872, 0.0, 0.0], [0.0, 10.872, 0.0], [0.0, 0.0, 22.0]], "atoms": ["Ru1 0.00 0.00 0.00", "O2 -0.16 2.17 -0.80", "O3 -2.89 1.31 0.50", "O4 1.29 -0.03 1.61", "Si5 -0.71 -2.21 -0.78", "Si6 1.43 -1.64 1.65", "Si7 0.72 1.77 -2.22", "Si8 2.04 0.35 -1.01", "O 0.04 -1.93 0.75", "H 1.28 -2.17 3.04", "Si -3.67 0.55 -0.76", "Si -2.77 2.89 0.97", "Si -1.04 3.57 -0.44", "Si 3.36 -0.94 -2.36", "Si -0.80 0.58 -3.53", "Si 0.62 -3.45 -2.25", "Si 1.90 3.37 -3.47", "Si -1.82 -3.97 0.34", "Si 3.69 1.33 0.36", "Si 3.03 -3.13 0.59", "Si -2.13 -0.70 -2.03", "H -2.42 2.91 2.41", "H 3.33 1.76 1.73", "H -2.24 -3.51 1.70", "Si 5.40 -0.36 0.39", "H 3.74 -3.83 1.70", "H 5.82 -0.74 1.77", "Si -4.84 1.96 -2.25", "Si -4.63 4.29 0.49", "Si -2.13 4.60 -2.25", "Si 0.03 5.37 0.53", "Si 1.87 -4.72 -0.72", "Si 4.60 -2.16 -0.83"]}, "run_times": ["the ground state of a slab in VASP, in PBEsol and then r²SCAN, with its answer to a field (85 atoms): 442 s on 16 vCPUs (AMD EPYC).", "the ground state of a slab in VASP, in PBEsol and then r²SCAN and then HSE06 (85 atoms): 542 s on 16 vCPUs (AMD EPYC).", "a core hole of a slab in VASP, in PBEsol and then r²SCAN, 8 runs (85 atoms): 185 to 519 s each on 16 vCPUs (AMD EPYC, Intel Xeon).", "a core hole of a slab in VASP, in PBEsol and then r²SCAN and then HSE06, 8 runs (85 atoms): 312 to 558 s each on 16 vCPUs (AMD EPYC, Intel Xeon)."]}